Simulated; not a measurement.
{"formula": "ScCo3Ge2", "space_group": "C2/m", "property": "magnetic ground state among collinear orders", "method": {"name": "r²SCAN", "program": "dft", "known_error": "On metals of V to Ni other than oxides and halides in our tests, it told rightly whether a magnet has a net moment or is an antiferromagnet in 82 of 96, made strong magnets' net moments 14% too large on average, and gave moments to 13 of 22 that have no magnetic order. Its competing phases and elements may have used any of our builds. Put on one zero, their energies agreed within 0.13 meV per atom in nine of ten, but about one magnetic run in fifty ended in another state."}, "notes": ["The moments are spins alone, and a site's is that within a sphere whose radius is about 0.4 of its atom's shortest bond.", "A label such as Co1 counts that element's sites, in the structure's order.", "r²SCAN puts the magnetic metals Cr, Fe and Co too low in energy beside many of their compounds, so one that has been made can seem unstable, most of all where that element is among its competing phases.", "Plain r²SCAN's moments in the antiferromagnetic metals that we tested were about right where the measured ones are large, but 1 to 2 μB too high where those are about 2 μB or less. Plain r²SCAN also gives moments, small or large, to many metals that have no magnetic order."], "caution": "Some of these results are doubtful; see the notes after them.", "values": {"magnetic_order": "antiferromagnetic", "kind_of_order_is_decided_in_this_method": true, "net_moment_μB_per_formula_unit": 0.0, "site_moments_μB": {"Co1": [1.63, -1.63], "Co2": [1.74, -1.74], "Co3": [0.7, -0.7], "Co4": [1.14, -1.14], "Co5": [1.35, -1.35], "Ge2": [0.03, -0.03]}, "list_of_orders": [{"order": "the ground state's order (spins opposed in none of the Co4–Co5 pairs at 2.36 Å, none of the Co3–Co5 pairs at 2.73 Å, none of the Co3–Co3 pairs at 2.77 Å and all of the Co4–Co4 pairs at 2.81 Å)", "energy_meV_per_magnetic_atom": -5.6}, {"order": "spins opposed in none of the Co4–Co5 pairs at 2.36 Å, none of the Co3–Co5 pairs at 2.73 Å, all of the Co3–Co3 pairs at 2.77 Å and all of the Co4–Co4 pairs at 2.81 Å", "energy_meV_per_magnetic_atom": -0.1}, {"order": "parallel spins", "energy_meV_per_magnetic_atom": 0}, {"order": "spins opposed in all of the Co4–Co5 pairs at 2.36 Å, all of the Co3–Co5 pairs at 2.73 Å, none of the Co3–Co3 pairs at 2.77 Å and none of the Co4–Co4 pairs at 2.81 Å", "energy_meV_per_magnetic_atom": 61}]}, "structure": {"cell": {"a": 15.283, "b": 3.872, "c": 8.884, "beta": 106.52}, "sites": [["Sc", "2a", 0, 0, 0], ["Sc", "4i", 0.1635, 0, 0.7176], ["Co", "2d", 0, 0.5, 0.5], ["Co", "4i", 0.0385, 0, 0.3679], ["Co", "4i", 0.2058, 0, 0.394], ["Co", "4i", 0.3191, 0, 0.0225], ["Co", "4i", 0.384, 0, 0.8081], ["Ge", "4i", 0.1977, 0, 0.1325], ["Ge", "4i", 0.3537, 0, 0.5321], ["Ge", "4i", 0.4598, 0, 0.2104]], "relaxed_in": "r²SCAN", "starting_structure": "a calculated one from the Alexandria database"}, "ground_state": {"method": "r²SCAN", "program": "dft", "energy_above_hull_meV_per_atom": 59}, "notes_on_the_results": {"notes": ["By their coarse meshes of k-points, the list's energies can be several meV off.", "Spins are parallel out to 2.77 Å, and opposed in all of the Co4–Co4 pairs at 2.81 Å and in none of the Co2–Co2 pairs at 2.91 Å.", "This is the lowest state found from 65 collinear starts. The list's distances and energies, per Co, are from rougher runs with fewer k-points, on the structure relaxed from parallel spins. With the two compared states relaxed and with the full k-points, this state lies 6.9 meV per Co below parallel spins. The list leaves out further states, from +1.0 up."]}}